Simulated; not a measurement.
{"formula": "CuAlCl4", "space_group": "P-42c", "property": "point defect", "of": {"defect": "interstitial Cu"}, "method": {"name": "r²SCAN supercell at one k-point, searched from several starting structures in PBEsol, corrected for its size, and set against HSE06's band edges", "program": "VASP 6.6.1, with our DFT code for the band edges and the permittivity, and pydefect 0.10.1 for the correction"}, "notes": ["Charges from +3 to −1 were calculated, in a supercell of 48 atoms whose images lie 10.9 Å apart. There, at one mean-value k-point, away from Γ, VASP relaxed 15 defect structures with PBEsol, and then, with r²SCAN, the best at each charge that the defect held. A relaxation stops, often at its first step in the second functional, once it is predicted to gain under 4 meV more in the first or 8 meV in the second, and that gain is counted. One that runs out of steps may have up to 50 meV left. The size correction (after Kumagai and Oba) uses a static permittivity of 4.1 to 5.4 by axis.", "The remaining notes are on the crystal's structure and ground state.", "r²SCAN puts Cu's and Ag's filled d levels too high, so such a compound's gap is typically 1 to 2 eV too narrow, and can close."], "values": {"host_band_gap_eV": 4.49, "stable_charges": [1, -1], "transition_levels": [{"charges": "+1/-1", "above_valence_band_eV": 2.67, "below_conduction_band_eV": 1.82}], "formation_energy_with_fermi_level_at_valence_band_top_eV": {"+1": -0.21, "0": 2.74, "-1": 5.12}, "formation_energy_with_fermi_level_in_mid_gap_eV": 2.03, "growth_for_these_energies": {"favours_the_defect": "most", "chemical_potentials_from_elements_at_0_K_eV": {"Cu": 0.0}, "in_equilibrium_with": ["elemental Cu"]}, "opposite_growth": {"chemical_potentials_from_elements_at_0_K_eV": {"Cu": -0.07}, "in_equilibrium_with": ["Cl₂ gas at 1000 K and 1 bar", "solid AlCl₃ from the Materials Project"], "adds_to_formation_energy_eV": 0.07}, "capture_of_a_carrier": {"charge_before": -1, "captures": "hole", "zero_phonon_line_eV": 2.38, "relaxation_energy_eV": null, "mean_phonon_energy_meV": null, "huang_rhys_factor": null, "classical_barrier_to_nonradiative_capture_eV": null, "emission_peak_if_radiative_eV": null, "emission_width_at_300_K_eV": null}}, "structure": {"cell": {"a": 5.432, "c": 10.016}, "sites": [["Cu", "2e", 0, 0, 0], ["Al", "2b", 0.5, 0, 0.25], ["Cl", "8n", 0.2329, 0.2711, 0.6278]], "relaxed_in": "r²SCAN", "starting_structure": "a calculated one from the Materials Project"}, "ground_state": {"method": "r²SCAN", "program": "our DFT code", "energy_above_hull_meV_per_atom": 0, "magnetic_order": "none"}, "notes_on_the_results": {"notes": ["Aligned by the mean electrostatic potential, HSE06's valence-band top lies 1.21 eV below r²SCAN's, and its conduction-band bottom 0.23 eV above r²SCAN's, whose gap is 3.05 eV with the supercell's settings. Unless it is said below, a deep level stays put while those edges move, so its depth changes by that edge's shift.", "The level (+1/−1) takes more than one electron at once (negative U), and there the charge 0 lies 0.29 eV higher.", "At a charge of +1, it has 4 Cl at 2.33 Å. At a charge of −1, it has 2 Cl at 2.24 to 2.42 Å, 1 Al at 2.31 Å and 1 Cu at 2.33 Å, and one Cl atom has moved 1.4 Å away from it.", "At a charge of −1 the defect can capture a hole from the valence-band top, which frees 2.38 eV. The energy that the atoms then give to phonons is uncertain, since before they move the captured carrier may lie partly in a band, so it isn't given, and nor is what follows from it. Any error in HSE06's gap passes into these energies. This capture is at the level (0/−1), 2.38 eV above the valence-band top and 2.11 eV below the conduction-band bottom. That isn't among the levels above, since the state at a charge of 0 misses being stable by 0.29 eV where it comes nearest. In that state, with one unpaired electron and 79% of the atoms' spin on two Cu and two Cl, it has 2 Cl at 2.26 Å, 2 Cu at 2.41 to 2.68 Å and 1 Al at 2.41 Å, and one Cl atom has moved 0.8 Å away from it. Transitions within Cu's own d or f shells weren't calculated. The hole is taken from its band's edge, though by this method it first traps itself in this crystal, by 0.26 eV, which would lower the zero-phonon line by as much.", "At a charge of −1 at least one starting structure didn't settle, or rearranged the whole cell, and is left out. Where Cu has a partly filled d or f shell, its levels are less sure, since r²SCAN misplaces such a shell. At a charge of −1, besides the usual starting structures, one of the structures began with this Cu in the void that it takes at a charge of +1, and one in another void that was used for the positive charges. In r²SCAN the best structure at −1 came from such a starting structure. Each new best structure was then relaxed at the charges beside its own too, and gave nothing clearly lower there. At −1, r²SCAN relaxed more than one structure, and the first was kept unless another lay over 0.05 eV lower, both with and without the size correction.", "Cl₂ is taken as no richer than at 1000 K and 1 bar, and all else is at 0 K. With the Fermi level near enough to the valence-band top its energy may be below zero, and if so it would form until it had pushed the Fermi level back.", "Each charge's spin was chosen at a k-point that splits degenerate levels, and in PBEsol unless another came close there, so a higher one may be the true one. Only its likeliest places were calculated, so a lower one may have been missed. Only the nearest neighbours are listed, so longer bonds may be left out. HSE06 often makes so wide a gap too narrow, by a few tenths of an eV or, in the widest, by over 2 eV, so levels may lie further from one edge or both than is given, and one just inside the true gap may be missed. The edges' error also passes into the formation energies of charged states, and of those with a shallow or localised carrier.", "At one or more charges, the potentials at the distant atoms, on which the correction for the supercell's size is aligned, disagree among themselves. So that correction is unusually uncertain there, and the values that it's likeliest to spoil aren't given."], "on_the_method": {"known_error": "This sort of defect wasn't checked systematically, but donors' levels deeper than 0.1 eV were 0.4 eV from measured ones on average, and anion vacancies' 0.6 eV; formation energies were 0.5 eV off for Schottky and Frenkel pairs, nearly all in halides, and a like calculation of neutral oxygen vacancies was 0.8 eV off."}}, "run_times": {"this_property": ["Our DFT code, r²SCAN single point (12 atoms, 36 k-points): 6 s on 4 vCPUs (Intel Xeon 6975P-C).", "Our DFT code, HSE06 single point with band energies (12 atoms, 18 k-points, bands at 1 k-point): 29 s on 16 vCPUs (AMD EPYC).", "Our DFT code, r²SCAN single point with band energies (12 atoms, 64 k-points, bands at 4 k-points): 13 s on 4 vCPUs (AMD EPYC).", "Our DFT code, r²SCAN DFPT Γ-point phonons, permittivity and Born charges with their ground state (12 atoms, 36 k-points, further k-points of its own for the field's response): 62 s on 4 vCPUs (Intel Xeon 6975P-C).", "pydefect, finite-size charge corrections, 17 runs: 2 to 4 s each on 4 vCPUs, summing to 49 s.", "Its runs, timed or not, include those on the perfect crystal, and any on an element, but not those behind its hull of competing phases."]}}